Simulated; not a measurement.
{"formula": "Bi3AlO6", "space_group": "Cmc2_1", "property": "Raman spectrum", "method": {"name": "harmonic modes at Γ, from force constants, Born charges and Raman tensors by perturbation theory in r²SCAN, with Placzek's formula for a powder's areas at 532 nm and 300 K, off resonance", "program": "The DFT code, with our own scripts for the modes, their symmetries and their areas", "known_error": "In our tests on 40 insulators, half of 110 measured Raman lines were met within 1.4%, and nine in ten within 7%; none of those crystals had an imaginary mode at Γ."}, "notes": ["Strongest means of largest area. Widths aren't calculated, and a narrow line may stand taller.", "A mode whose frequency is imaginary or zero has no Raman strength.", "Only a few kinds of bond are examined in naming a mode's motion, so it may also stretch others.", "A negative frequency is an imaginary one.", "The vibrations are calculated without spin–orbit coupling, which can shift them with such heavy atoms.", "The remaining notes are on the crystal's structure and ground state.", "With spin–orbit coupling a gap in r²SCAN is usually too narrow, so it needn't be nearer the real one than the gap without."], "caution": "Some of these results are doubtful; see the notes after them.", "structure": {"cell": {"a": 9.379, "b": 11.699, "c": 5.453}, "sites": [["Bi", "4a", 0, 0.1037, 0], ["Bi", "8b", 0.1919, 0.3851, -0.0128], ["Al", "4a", 0, 0.3031, 0.5456], ["O", "4a", 0, 0.2757, 0.2301], ["O", "4a", 0, 0.4387, 0.6906], ["O", "8b", 0.1574, 0.246, 0.6874], ["O", "8b", 0.1538, 0.028, 0.2507]], "relaxed_in": "r²SCAN", "starting_structure": "a calculated one from the Alexandria database"}, "values": {"lines_allowed_by_symmetry": 57, "strongest_line_cm-1": null, "strongest_line_percent_of_area": null, "strongest_line_efficiency_1e-9_per_cm_per_sr": null, "total_efficiency_1e-9_per_cm_per_sr": null, "lines": [{"frequency_cm-1": -121, "symmetry": "B1", "area_percent_of_strongest": null, "kinetic_energy_and_motion": "O 79%, Bi 17%; turns AlO₄ groups"}, {"frequency_cm-1": -20, "symmetry": "B2", "area_percent_of_strongest": null, "kinetic_energy_and_motion": "Bi 48%, O 45%; stretches Bi–O"}, {"frequency_cm-1": -19, "symmetry": "A2", "area_percent_of_strongest": null, "kinetic_energy_and_motion": "Bi 89%"}, {"frequency_cm-1": 50, "symmetry": "A1", "area_percent_of_strongest": null, "kinetic_energy_and_motion": "Bi 80%, O 17%"}, {"frequency_cm-1": 65, "symmetry": "A2", "area_percent_of_strongest": null, "kinetic_energy_and_motion": "Bi 98%"}, {"frequency_cm-1": 73, "symmetry": "B1", "area_percent_of_strongest": null, "kinetic_energy_and_motion": "Bi 88%"}, {"frequency_cm-1": 74, "symmetry": "A1", "area_percent_of_strongest": null, "kinetic_energy_and_motion": "Bi 96%"}, {"frequency_cm-1": 79, "symmetry": "B1", "area_percent_of_strongest": null, "kinetic_energy_and_motion": "Bi 85%"}, {"frequency_cm-1": 80, "symmetry": "B2", "area_percent_of_strongest": null, "kinetic_energy_and_motion": "Bi 79%, O 16%"}, {"frequency_cm-1": 90, "symmetry": "A2", "area_percent_of_strongest": null, "kinetic_energy_and_motion": "Bi 88%"}, {"frequency_cm-1": 100, "symmetry": "B2", "area_percent_of_strongest": null, "kinetic_energy_and_motion": "Bi 73%, O 24%"}, {"frequency_cm-1": 104, "symmetry": "A1", "area_percent_of_strongest": null, "kinetic_energy_and_motion": "Bi 63%, O 25%"}, {"frequency_cm-1": 109, "symmetry": "A2", "area_percent_of_strongest": null, "kinetic_energy_and_motion": "Bi 95%"}, {"frequency_cm-1": 109, "symmetry": "B1", "area_percent_of_strongest": null, "kinetic_energy_and_motion": "O 62%, Bi 38%"}, {"frequency_cm-1": 110, "symmetry": "B2", "area_percent_of_strongest": null, "kinetic_energy_and_motion": "Bi 65%, O 27%"}, {"frequency_cm-1": 130, "symmetry": "A1", "area_percent_of_strongest": null, "kinetic_energy_and_motion": "Bi 55%, O 41%"}, {"frequency_cm-1": 138, "symmetry": "B2", "area_percent_of_strongest": null, "kinetic_energy_and_motion": "Bi 87%"}, {"frequency_cm-1": 141, "symmetry": "A2", "area_percent_of_strongest": null, "kinetic_energy_and_motion": "O 85%; turns AlO₄ groups"}, {"frequency_cm-1": 151, "symmetry": "A1", "area_percent_of_strongest": null, "kinetic_energy_and_motion": "Bi 61%, O 37%"}, {"frequency_cm-1": 153, "symmetry": "B1", "area_percent_of_strongest": null, "kinetic_energy_and_motion": "Bi 53%, O 45%"}, {"frequency_cm-1": 175, "symmetry": "A1", "area_percent_of_strongest": null, "kinetic_energy_and_motion": "O 56%, Bi 31%; shifts AlO₄ groups"}, {"frequency_cm-1": 184, "symmetry": "B2", "area_percent_of_strongest": null, "kinetic_energy_and_motion": "O 51%, Bi 44%"}, {"frequency_cm-1": 185, "symmetry": "A2", "area_percent_of_strongest": null, "kinetic_energy_and_motion": "O 81%"}, {"frequency_cm-1": 195, "symmetry": "B1", "area_percent_of_strongest": null, "kinetic_energy_and_motion": "O 72%, Bi 21%; stretches Bi–O"}, {"frequency_cm-1": 222, "symmetry": "A2", "area_percent_of_strongest": null, "kinetic_energy_and_motion": "O 94%; stretches Bi–O"}, {"frequency_cm-1": 227, "symmetry": "A1", "area_percent_of_strongest": null, "kinetic_energy_and_motion": "O 85%"}, {"frequency_cm-1": 235, "symmetry": "A2", "area_percent_of_strongest": null, "kinetic_energy_and_motion": "O 95%; stretches Bi–O"}, {"frequency_cm-1": 236, "symmetry": "B1", "area_percent_of_strongest": null, "kinetic_energy_and_motion": "O 93%; turns AlO₄ groups"}, {"frequency_cm-1": 237, "symmetry": "B2", "area_percent_of_strongest": null, "kinetic_energy_and_motion": "O 97%; bends AlO₄ groups"}, {"frequency_cm-1": 242, "symmetry": "A1", "area_percent_of_strongest": null, "kinetic_energy_and_motion": "O 87%; turns AlO₄ groups"}, {"frequency_cm-1": 249, "symmetry": "A1", "area_percent_of_strongest": null, "kinetic_energy_and_motion": "O 87%"}, {"frequency_cm-1": 263, "symmetry": "B2", "area_percent_of_strongest": null, "kinetic_energy_and_motion": "O 82%"}, {"frequency_cm-1": 279, "symmetry": "A2", "area_percent_of_strongest": null, "kinetic_energy_and_motion": "O 82%, Al 16%"}, {"frequency_cm-1": 289, "symmetry": "A1", "area_percent_of_strongest": null, "kinetic_energy_and_motion": "O 88%; stretches Bi–O"}, {"frequency_cm-1": 292, "symmetry": "B2", "area_percent_of_strongest": null, "kinetic_energy_and_motion": "O 79%"}, {"frequency_cm-1": 322, "symmetry": "B1", "area_percent_of_strongest": null, "kinetic_energy_and_motion": "O 95%; stretches Bi–O"}, {"frequency_cm-1": 342, "symmetry": "B2", "area_percent_of_strongest": null, "kinetic_energy_and_motion": "O 69%, Al 29%"}, {"frequency_cm-1": 344, "symmetry": "A2", "area_percent_of_strongest": null, "kinetic_energy_and_motion": "O 99%; bends AlO₄ groups"}, {"frequency_cm-1": 359, "symmetry": "A1", "area_percent_of_strongest": null, "kinetic_energy_and_motion": "O 78%, Al 21%; bends AlO₄ groups"}, {"frequency_cm-1": 368, "symmetry": "B1", "area_percent_of_strongest": null, "kinetic_energy_and_motion": "O 74%, Al 23%; bends AlO₄ groups"}, {"frequency_cm-1": 401, "symmetry": "A2", "area_percent_of_strongest": null, "kinetic_energy_and_motion": "O 80%, Al 18%; bends AlO₄ groups"}, {"frequency_cm-1": 412, "symmetry": "B1", "area_percent_of_strongest": null, "kinetic_energy_and_motion": "O 93%; stretches Bi–O"}, {"frequency_cm-1": 422, "symmetry": "B2", "area_percent_of_strongest": null, "kinetic_energy_and_motion": "O 84%; bends AlO₄ groups"}, {"frequency_cm-1": 432, "symmetry": "A1", "area_percent_of_strongest": null, "kinetic_energy_and_motion": "O 75%, Al 25%; bends AlO₄ groups"}, {"frequency_cm-1": 479, "symmetry": "B2", "area_percent_of_strongest": null, "kinetic_energy_and_motion": "O 93%; bends AlO₄ groups"}, {"frequency_cm-1": 506, "symmetry": "B1", "area_percent_of_strongest": null, "kinetic_energy_and_motion": "O 88%; stretches Bi–O"}, {"frequency_cm-1": 521, "symmetry": "A2", "area_percent_of_strongest": null, "kinetic_energy_and_motion": "O 98%; stretches Bi–O"}, {"frequency_cm-1": 549, "symmetry": "A1", "area_percent_of_strongest": null, "kinetic_energy_and_motion": "O 97%; stretches Bi–O"}, {"frequency_cm-1": 565, "symmetry": "B2", "area_percent_of_strongest": null, "kinetic_energy_and_motion": "O 94%; stretches Bi–O"}, {"frequency_cm-1": 626, "symmetry": "A1", "area_percent_of_strongest": null, "kinetic_energy_and_motion": "O 63%, Al 37%; stretches Al–O antisymmetrically"}, {"frequency_cm-1": 642, "symmetry": "B2", "area_percent_of_strongest": null, "kinetic_energy_and_motion": "O 65%, Al 35%; stretches Al–O antisymmetrically"}, {"frequency_cm-1": 654, "symmetry": "B1", "area_percent_of_strongest": null, "kinetic_energy_and_motion": "O 64%, Al 36%; stretches Al–O antisymmetrically"}, {"frequency_cm-1": 660, "symmetry": "A1", "area_percent_of_strongest": null, "kinetic_energy_and_motion": "O 95%; stretches Al–O"}, {"frequency_cm-1": 668, "symmetry": "B2", "area_percent_of_strongest": null, "kinetic_energy_and_motion": "O 98%; stretches Al–O symmetrically"}, {"frequency_cm-1": 672, "symmetry": "A2", "area_percent_of_strongest": null, "kinetic_energy_and_motion": "O 58%, Al 42%; stretches Al–O antisymmetrically"}, {"frequency_cm-1": 748, "symmetry": "B2", "area_percent_of_strongest": null, "kinetic_energy_and_motion": "O 52%, Al 48%; stretches Al–O antisymmetrically"}, {"frequency_cm-1": 752, "symmetry": "A1", "area_percent_of_strongest": null, "kinetic_energy_and_motion": "O 52%, Al 48%; stretches Al–O antisymmetrically"}], "optical_modes_by_where_symmetry_allows_them": {"Raman": "13A2", "Raman and infrared": "16A1 + 12B1 + 16B2"}, "mean_electronic_permittivity": 5.56}, "ground_state": {"method": "r²SCAN", "program": "dft", "energy_above_hull_meV_per_atom": 85, "magnetic_order": "none"}, "notes_on_the_results": {"notes": ["By the unsettled areas, the line of largest area above 50 cm⁻¹, at 74 cm⁻¹ and of symmetry A1, has an efficiency of 1001 × 10⁻⁹ per cm and steradian, and 34% of the area of all the transverse lines above 50 cm⁻¹. Together, they have 2964 × 10⁻⁹ per cm and steradian.", "A spectrum might not resolve the strongest and the line at 73.0 cm⁻¹. As one line, they would have an efficiency of 1295 × 10⁻⁹ per cm and steradian, but only vibrations that symmetry makes equal count as one line here.", "No strongest line or area counts as a value, since the structure is unstable as calculated.", "In the vibration at 74 cm⁻¹, with the largest move of an atom taken as 0.1 Å, the first-order changes of length include −0.02 to +0.08 Å for Bi–O (2.18 to 2.58 Å long, and changing most at 2.33).", "For the three strongest lines by the unsettled areas, the sites with at least 15% of the kinetic energy are: Bi1 (49%) and Bi2 (47%) in the A1 line at 74 cm⁻¹; Bi2 (77%) in the B1 line at 73 cm⁻¹; Bi1 (57%) and Bi2 (23%) in the A1 line at 50 cm⁻¹. An element's sites are numbered in the structure's order.", "An imaginary frequency means that in r²SCAN the crystal would distort along that vibration. Moving the atoms along the vibration at 121i cm⁻¹ would lower the space group to Cc.", "Polar modes are given at their transverse frequencies, with only the Raman area that is scattered within about 15 cm⁻¹ of those. Their longitudinal and oblique waves scatter at other frequencies, up to 796 cm⁻¹, and are left out of the lines, the total and the shares.", "Its harmonic spectrum, by frozen waves, has a mode of 121i cm⁻¹ at Γ, so the crystal may distort at 0 K, and all of this is for the undistorted structure.", "The remaining notes are on the crystal's structure and ground state.", "Without spin–orbit coupling, a wide gap in r²SCAN of an oxide of Bi is typically within about 10% of the measured edge of absorption."]}, "run_times": {"this_property": ["r²SCAN DFPT Γ-point phonons, permittivity and Born charges with their ground state (20 atoms, 32 k-points, further k-points of its own for the field's response): 60 s on 16 vCPUs (AMD EPYC).", "r²SCAN DFPT Raman tensors and χ⁽²⁾ with their ground state (20 atoms, 3×3×3 k-mesh, 36-point k-mesh for the density and further k-points of its own for the field's response): 2.6 min on 16 vCPUs (AMD EPYC).", "Together these used 58 vCPU-minutes."]}}